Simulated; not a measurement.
{"formula": "AuAsTe2", "space_group": "P2", "property": "effective masses", "method": {"name": "r²SCAN+rVV10 without spin–orbit coupling or phonons, as the bare bands' conductivity masses, averaged over each edge's carriers at 300 K", "program": "The DFT code and BoltzTraP2 26.3.1", "known_error": "In our tests against HSE06 with spin–orbit coupling, r²SCAN's mean masses were 8% off for the electrons of 12 semiconductors and 13% off for the holes of nine, which were mostly too light."}, "notes": ["A carrier's mass is the harmonic mean over directions.", "The distance to the next band is the least at one k-point, among the states within 0.1 eV of the edge.", "Spin–orbit coupling on its heavy atoms can change the masses markedly.", "Coordinates of k are in the reciprocal axes of the conventional cell.", "The remaining notes are on the crystal's structure and ground state.", "Without spin–orbit coupling, a narrow gap in r²SCAN+rVV10 of a compound of Sb, Te, Hg or Tl can be too wide as well as too narrow."], "values": {"electron_mass_mₑ": 0.33, "electron_masses_by_direction_mₑ": {"at 5° from the normal to the bc plane": 0.21, "along b": 0.38, "at 5° from c": 0.6}, "electron_mass_within_layers_mₑ": 0.31, "electron_density_of_states_mass_mₑ": 0.94, "effective_density_of_conduction_states_at_300_K_per_cm3": 2.3e+19, "conduction_bottom_at": "near k = (0.21, 0.2, −0.14)", "distance_to_the_next_conduction_band_eV": 0.14, "hole_mass_mₑ": 0.19, "hole_masses_by_direction_mₑ": {"at 4° from a": 0.077, "at 4° from the normal to the ab plane": 0.48, "along b": 1.9}, "hole_mass_within_layers_mₑ": 0.13, "hole_density_of_states_mass_mₑ": 0.44, "effective_density_of_valence_states_at_300_K_per_cm3": 7.2e+18, "valence_top_at": "zone-boundary point k = (0, 0.5, 0)", "distance_to_the_next_valence_band_eV": 0.71}, "structure": {"cell": {"a": 7.119, "b": 4.428, "c": 7.707, "beta": 97.41}, "sites": [["Au", "2e", 0.2164, 0, 0.5049], ["As", "1a", 0, 0.8527, 0], ["As", "1c", 0.5, 0.1253, 0], ["Te", "2e", 0.1893, 0.2677, 0.2075], ["Te", "2e", 0.3081, 0.7173, 0.7943]], "relaxed_in": "r²SCAN+rVV10", "starting_structure": "a calculated one from the Alexandria database"}, "ground_state": {"method": "r²SCAN+rVV10", "program": "dft", "energy_above_hull_meV_per_atom": 123, "magnetic_order": "none"}, "run_times": {"this_property": ["r²SCAN+rVV10 single point with band energies, 6 runs (8 atoms, 100 k-points): from 11 s (bands at 66 k-points) to 30 s (bands at 320 k-points) on 16 vCPUs (AMD EPYC), summing to 1.8 min.", "r²SCAN+rVV10 single point with band energies (8 atoms, 100 k-points, bands at 1 k-point): 20 s on 4 vCPUs (AMD EPYC).", "BoltzTraP2, band interpolation and Boltzmann transport (8 atoms, 4 bands, 688 irreducible k-points): 22 s on 4 vCPUs (AMD EPYC).", "Together these used 32 vCPU-minutes."]}}